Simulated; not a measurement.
{"formula": "Y6Mn2Ga", "space_group": "Immm", "property": "electric field gradients and quadrupole couplings", "method": {"name": "r²SCAN", "program": "dft", "known_error": "In our tests on 74 crystals, none a known magnet or with a U, 83 quadrupole couplings lay typically 10% from the measured ones, but small ones can be far off, and in four salts with nearly degenerate d orbitals Fe's Mössbauer splittings were mostly 1.6 to 3 times too large."}, "notes": ["The gradients are for atoms at rest. Vzz is the tensor's principal value of largest size. A coupling is the size of eQVzz/h, for the isotope's tabulated quadrupole moment Q (Stone, IAEA, INDC(NDS)-0833, 2021). A site's number counts its element's sites in the structure's order.", "The remaining notes are on the crystal's structure and ground state.", "A non-collinear magnetic order, of which none was calculated, may be lower.", "r²SCAN can give a metal moments that are too large, or that the real one lacks, and can choose the wrong order."], "caution": "The crystal's structure or ground state is in some doubt; see the notes after the results.", "structure": {"cell": {"a": 9.696, "b": 9.988, "c": 9.922}, "sites": [["Y", "8l", 0, 0.2185, 0.1779], ["Y", "8m", 0.2994, 0, 0.2433], ["Y", "8n", 0.3197, 0.2697, 0], ["Mn", "4e", 0.1301, 0, 0], ["Mn", "4i", 0, 0, 0.3706], ["Ga", "2b", 0, 0.5, 0.5], ["Ga", "2d", 0.5, 0, 0.5]], "relaxed_in": "r²SCAN", "starting_structure": "a guess, made by putting other elements into another crystal's structure, and relaxing or resizing it with learned potentials"}, "values": {"sites": {"Y1": {"Vzz_1e21_V_per_m2": 0.53, "asymmetry": 0.18}, "Y2": {"Vzz_1e21_V_per_m2": -4.93, "asymmetry": 0.69}, "Y3": {"Vzz_1e21_V_per_m2": -8.58, "asymmetry": 0.28}, "Mn1": {"Vzz_1e21_V_per_m2": -5.16, "asymmetry": 0.71, "isotope": "55Mn", "quadrupole_coupling_size_MHz": 41.2, "highest_NQR_line_MHz": 11.4}, "Mn2": {"Vzz_1e21_V_per_m2": -2.95, "asymmetry": 0.7, "isotope": "55Mn", "quadrupole_coupling_size_MHz": 23.6, "highest_NQR_line_MHz": 6.55}, "Ga1": {"Vzz_1e21_V_per_m2": 1.37, "asymmetry": 0.67, "Vzz_axis": "at 35° to its shortest bond (to Y)", "isotope": "69Ga", "quadrupole_coupling_size_MHz": 5.66, "highest_NQR_line_MHz": 3.03}, "Ga2": {"Vzz_1e21_V_per_m2": -5.6, "asymmetry": 0.62, "Vzz_axis": "at 32° to its shortest bond (to Y)", "isotope": "69Ga", "quadrupole_coupling_size_MHz": 23.1, "highest_NQR_line_MHz": 12.3}}}, "ground_state": {"method": "r²SCAN", "program": "dft", "energy_above_hull_meV_per_atom": 81, "magnetic_order": "antiferromagnetic", "kind_of_order_is_decided_in_this_method": false}, "notes_on_the_results": {"notes": ["By Löwdin's projections, Ga1's p orbital along the axis of Vzz holds 0.88 electrons, and the two across it 0.92 each on average; Ga2's p orbital along the axis of Vzz holds 1.01 electrons, and the two across it 0.91 each on average. These counts move charge from anions to cations, so they compare only between sites with like neighbours, and to about 0.03 electron. In our tests an imbalance of under 0.2 electron followed the gradient poorly.", "At Y1, Y2, Y3, Mn1 and Mn2, a coarser mesh of k-points may change the gradient by up to a quarter, or by 0.04 × 10²¹ V/m² where it is small.", "The gradients are those of the magnetic state, whose order, uneven filling of the orbitals or slight distortion can give a site a gradient or an asymmetry that the structure's symmetry forbids. Where it makes a site's atoms differ, the largest is given. Vzz runs from −4.93 to +4.71 at Y2. An NQR line leaves out the hyperfine field of that order, which would split it.", "The remaining notes are on the crystal's structure and ground state.", "The magnetic order is undecided, since the lowest states are too close to rank with confidence.", "In its magnetic order, a distortion shifts atoms by up to 0.03 Å, which is averaged out in the structure that is given."]}, "run_times": {"this_property": ["r²SCAN single point with electric field gradients, 2 runs (36 atoms, spin-polarised): 2.4 min (63 k-points) and 4.0 min (108 k-points) on 16 vCPUs (Intel Xeon).", "r²SCAN single point (36 atoms, 128 k-points, spin-polarised): 5.6 min on 16 vCPUs (Intel Xeon).", "Together these used 3.2 vCPU-hours."]}}